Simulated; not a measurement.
{"formula": "Er5Rh4Ge10", "space_group": "P4/mbm", "property": "Bader charges", "method": {"name": "r²SCAN, with Bader's analysis of the density", "program": "our DFT code", "known_error": "In our tests on ten compounds of lanthanides with 4f in the core, our DFT code's charge on the lanthanide was 0.03 to 0.08 e higher than VASP's, and no other element's differed by more."}, "notes": ["Sites are numbered by element in the order of the structure's list, and are given only where an element's atoms differ by 0.05 e or more.", "A Bader charge is not an oxidation state: in a salt it's usually smaller, and in an alloy it also counts how the atoms share the space.", "Our own script averages the atoms' charges, and gives any maximum of the density on a bond between two like atoms of a non-metal or metalloid to those atoms.", "Electrons between the atoms, as in an electride, count as an atom's unless the density has a maximum there.", "The remaining notes are on the crystal's structure and ground state.", "Er is calculated as trivalent, with its 4f electrons held in the core, so their moment and levels are left out. Its PAW file is pslibrary's, regenerated with an added f projector that was set by agreement with VASP."], "structure": {"cell": {"a": 12.917, "c": 4.251}, "sites": [["Er", "2a", 0, 0, 0], ["Er", "4h", 0.1129, 0.6129, 0.5], ["Er", "4h", 0.3258, 0.8258, 0.5], ["Rh", "8i", 0.0211, 0.2452, 0], ["Ge", "4g", 0.4331, 0.9331, 0], ["Ge", "8i", 0.1622, 0.7991, 0], ["Ge", "8j", 0.0043, 0.1572, 0.5]], "relaxed_in": "r²SCAN", "starting_structure": "a calculated one from the Materials Project"}, "values": {"mean_charges_e": {"Er": 1.63, "Rh": -1.01, "Ge": -0.41}, "charges_of_unlike_sites_e": {"Er1": 1.63, "Er2": 1.68, "Er3": 1.59, "Ge1": -0.82, "Ge2": -0.41, "Ge3": -0.21}, "mean_basin_volumes_Å3": {"Er": 15.9, "Rh": 19.8, "Ge": 19.6}}, "ground_state": {"method": "r²SCAN", "program": "our DFT code", "energy_above_hull_meV_per_atom": 0, "magnetic_order_without_4f_moments": "none"}, "run_times": {"this_property": ["Our DFT code, r²SCAN single point with Bader charges (38 atoms, 126 k-points): 2.4 min on 16 vCPUs (Intel Xeon)."]}}